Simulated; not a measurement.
{"formula": "RbK5H6", "space_group": "C2/m", "property": "effective masses", "method": {"name": "r²SCAN without spin–orbit coupling or phonons, as the bare bands' conductivity masses, averaged over each edge's carriers at 300 K", "program": "The DFT code and BoltzTraP2 26.3.1", "known_error": "In our tests against HSE06 with spin–orbit coupling, r²SCAN's mean masses were 8% off for the electrons of 12 semiconductors and 13% off for the holes of nine, which were mostly too light."}, "notes": ["A carrier's mass is the harmonic mean over directions.", "The distance to the next band is the least at one k-point, among the states within 0.1 eV of the edge.", "Coordinates of k are in the reciprocal axes of the conventional cell.", "The remaining notes are on the crystal's structure and ground state.", "The gap in r²SCAN is typically 20 to 30% too narrow, by our tests."], "structure": {"cell": {"a": 7.004, "b": 12.133, "c": 7, "beta": 109.48}, "sites": [["Rb", "2a", 0, 0, 0], ["K", "2d", 0, 0.5, 0.5], ["K", "4g", 0, 0.3334, 0], ["K", "4h", 0, 0.1676, 0.5], ["H", "4i", 0.2569, 0, 0.7437], ["H", "8j", 0.2442, 0.3288, 0.747]], "relaxed_in": "r²SCAN", "starting_structure": "a calculated one from the Alexandria database"}, "values": {"electron_mass_mₑ": 0.53, "electron_masses_by_direction_mₑ": {"at 15° from the normal to the ab plane": 0.5, "at 15° from a": 0.54, "along b": 0.57}, "electron_density_of_states_mass_mₑ": 1.2, "effective_density_of_conduction_states_at_300_K_per_cm3": 3.1e+19, "conduction_bottom_at": "Γ", "distance_to_the_next_conduction_band_eV": 0.66, "hole_mass_mₑ": 1.8, "hole_masses_by_direction_mₑ": {"at 4° from the normal to the bc plane": 1.8, "at 4° from c": 1.8, "along b": 1.9}, "hole_density_of_states_mass_mₑ": 7.3, "effective_density_of_valence_states_at_300_K_per_cm3": 5e+20, "valence_top_at": "zone-boundary point k = (0, 1, 0)", "distance_to_the_next_valence_band_eV": 0.0}, "ground_state": {"method": "r²SCAN", "program": "dft", "energy_above_hull_meV_per_atom": 3, "magnetic_order": "none"}, "notes_on_the_results": {"notes": ["The valence band comes within 0.02 eV of its top at Γ too."]}, "run_times": {"this_property": ["r²SCAN single point with band energies, 6 runs (12 atoms, 36 k-points): from 8 s (bands at 120 k-points) to 21 s (bands at 320 k-points) on 16 vCPUs (Intel Xeon), summing to 86 s.", "BoltzTraP2, band interpolation and Boltzmann transport (12 atoms, 7 bands, 704 irreducible k-points): 36 s on 4 vCPUs (AMD EPYC).", "Together these used 25 vCPU-minutes."]}}